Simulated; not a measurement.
{"formula": "Ca2Au15Bi2", "space_group": "R-3m", "property": "orbital make-up of the electronic states", "method": {"name": "r²SCAN, with Löwdin's projections of the states", "program": "our DFT code", "known_error": "In our tests on 61 crystals, our DFT code and VASP agreed within 0.05 eV on a centre and 1 point on a share nine times in ten, but another choice of orbitals often changes a share by 10 to 60% of itself, and typically moves a centre by 0.1 eV, or by 0.3 for an early metal's d and 0.7 for a metal's p."}, "notes": ["Our DFT code projects the states on free atoms' orbitals, made orthogonal by Löwdin's method, and our own script averages over energy, so counts and shares are approximate.", "A shell's centre is the mean energy of the middle 80% of its filled states, over all its element's atoms, and its marks are the means around their 10% and 90% points. Its count includes its share of the bonds, so a formally empty shell has one too.", "Energies are from the Fermi level, and states are counted down to −12 eV, or −17 for Bi 6s and Bi 6p. A shell may have gaps between its marks, so its centre is a mean and needn't be a level. Weight in a distant band can pull a mark far out, and the centre too.", "Densities of states are of both spins, and are converged to about 5%, except beside narrow peaks and in dips. Those at the Fermi level are averaged over about 0.1 eV, so beside a steep edge they take in its tail.", "The empty d shell of Ca is projected on for the shares, and not for the counts.", "The d shell of Ca is wide enough to take in part of the neighbours' states, so its weight at the Fermi level can be too high.", "These states are calculated without spin–orbit coupling, which would split Au 5d and Bi 6p."], "caution": "Some of these results are doubtful; see the notes after them.", "values": {"filled_shells": {"Au 5d": {"electrons_per_atom": 9.8, "centre_eV": -4.43, "lower_mark_eV": -6.2, "upper_mark_eV": -2.6}, "Bi 6s": {"electrons_per_atom": 1.9, "centre_eV": -11.18, "lower_mark_eV": -12.5, "upper_mark_eV": -4.4}, "Bi 6p": {"electrons_per_atom": 3.4, "centre_eV": -3.37, "lower_mark_eV": -6.8, "upper_mark_eV": -0.5}}, "states_at_the_fermi_level_per_eV_per_atom": 0.32, "mean_states_per_eV_per_atom_in_ranges_from_the_fermi_level": {"−1.5 to 0 eV": 0.32, "−0.3 to 0 eV": 0.29, "0 to 0.3 eV": 0.29, "0 to 1.5 eV": 0.36}, "shares_at_the_fermi_level_percent": {"Au 5d": 23, "Bi 6p": 19, "Ca 3d": 8, "Bi 6s": 1, "the rest": 49}, "states_at_the_fermi_level_per_eV_per_atom_of_its_element": {"Ca 3d": 0.25, "Au 5d": 0.092, "Bi 6s": 0.045, "Bi 6p": 0.58}}, "structure": {"cell": {"a": 9.915, "c": 13.861}, "sites": [["Ca", "6c", 0, 0, 0.3616], ["Au", "9d", 0.5, 0, 0.5], ["Au", "18f", 0.3444, 0, 0], ["Au", "18h", 0.1597, 0.8403, 0.5045], ["Bi", "6c", 0, 0, 0.1091]], "relaxed_in": "r²SCAN", "starting_structure": "a calculated one from the Alexandria database"}, "ground_state": {"method": "r²SCAN", "program": "our DFT code", "energy_above_hull_meV_per_atom": 38, "magnetic_order": "none"}, "notes_on_the_results": {"notes": ["Within 1.5 eV of the Fermi level the density of states, per eV and atom and averaged over about 0.1 eV, is highest (0.45) at +0.90 eV. Within 1.5 eV of the Fermi level it is lowest (0.24) at the lower end of that range.", "The rest of the states lies in shells that aren't named, such as most elements' outer s, or in no orbital, as between the atoms. At the Fermi level it is so large that the named shells are a poor description. Most metals' empty p shells aren't projected on, so their neighbours' counts and shares take in part of that weight."]}, "run_times": {"this_property": ["Our DFT code, r²SCAN single point with density of states, 2 runs (19 atoms, 5×5×5 k-mesh, 9×9×9 k-mesh for the density of states): 69 to 83 s each on 16 vCPUs (Intel Xeon).", "Of these, the runs added for the analysis of the shells (methods run: r²SCAN) used 22 vCPU-minutes.", "Of these, the runs added for the analysis of the Fermi level (methods run: r²SCAN) used 18 vCPU-minutes.", "A calculation may also rest on runs that weren't added for it."]}}